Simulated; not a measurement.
{"formula": "EuS", "space_group": "Fm-3m", "property": "the elastic constants, and the bulk, shear and Young's moduli, in a hybrid", "method": {"name": "small strains in a hybrid, starting from the crystal as relaxed in HSEsol", "program": "dft", "run_in": "HSEsol", "as_run": ["The DFT code strained the relaxed crystal in HSEsol. Its stresses aren't corrected for its coarse k-mesh, since r²SCAN may not hold this insulator's state."], "in_general": "The crystal is strained slightly along each independent direction, in the hybrid that relaxed it and its own magnetic order. Each cell's atoms are relaxed on a coarse k-mesh, and r²SCAN's change of stress on a fine one corrects for that, except in a magnetic or correlated insulator, or where a strain nearly closes r²SCAN's gap. The moduli are Hill's means at 0 K. The DFT code relaxes the crystal and each strained cell's atoms, and gives the stresses. Our own scripts combine them and fit the constants."}, "caution": "Some of these results are doubtful; see the notes after them.", "values": {"bulk_modulus_in_GPa": 55, "shear_modulus_in_GPa": 39, "Young's_modulus_in_GPa": 95}, "structure": {"cell": {"a": 5.892}, "sites": [["Eu", "4a", 0, 0, 0], ["S", "4b", 0.5, 0.5, 0.5]], "relaxed_in": "HSEsol", "starting_structure": "a measured one from the Crystallography Open Database"}, "notes_on_the_results": {"notes": ["The DFT code strained the relaxed crystal in HSEsol. Its stresses aren't corrected for its coarse k-mesh, since r²SCAN may not hold this insulator's state.", "Elastic constants in GPa (atoms relaxed under strains of about 1%): C₁₁ = 136, C₁₂ = 13.7, C₄₄ = 28.9.", "A polycrystal, by Hill's mean: bulk modulus 54.6 GPa, shear modulus 39.3 GPa, Young's modulus 95.0 GPa, Poisson's ratio 0.21."]}, "run_times": {"this_calculation": ["HSEsol relaxation in a fixed cell for the elastic constants, 3 runs (2 atoms, 1,024 k-points, spin-polarised, 1 step): 52 s to 4.8 min each on 16 vCPUs, summing to 7.9 min."]}}